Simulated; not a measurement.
{"property": "migration barrier of a dopant or an impurity", "host": "Al2O3", "host_structure": "θ-phase", "guest": "Ni", "defect": "interstitial Ni", "charge": 2, "unpaired_electrons": 2, "choice_of_charge": "A rough first look in r²SCAN tried the charges +2, +1 and 0. This one was taken as the lowest of those over part of the gap. It needn't be the stable one at a given Fermi level.", "definition": "The highest point of the lowest path that was found on which the guest can travel without end in at least one direction, counted from the defect's lowest form (a form is a relaxed local minimum), at a fixed charge and spin. As for diffusion in equilibrium, the path needn't pass through that form, though a guest that starts there has to get out of it first. The guest may take a host atom's site while that atom stays beside it (within 3.3 Å for the lowest form, unless the path has a lower one, and about 4.7 Å on the way, or 0.3 Å more in the larger cell). It leaves out the energy to form the defect, and any trapping at others.", "method": "Plane-wave PAW DFT in our DFT code, on the host's r²SCAN lattice, with the supercell fixed and all atoms free. Forms were relaxed from many starts and joined by climbing-image elastic bands, in r²SCAN at 420 eV, in 100 sites with one mean-value k-point. The search then went on from its low forms and hops in 240 sites with the Γ point. In all it took 188 relaxations and 155 bands in r²SCAN. r²SCAN's barrier is from single points on the deciding structures, at 520 eV with one mean-value k-point. HSE06's adds to each of those the change from r²SCAN to HSE06 in the 100-site cell, where both relaxed the forms and the bands. HSE06 had no search of its own. The number of unpaired electrons was held, and a path on which it changes could be lower. A charged cell has a uniform background, and no correction, which would nearly cancel in a barrier. There is no zero-point, thermal, spin–orbit or added dispersion term.", "known_errors": "Against measured barriers of interstitials, r²SCAN missed 13 in covalent semiconductors, mostly silicon, by 0.11 eV on average (at worst 0.75 too low); 5 of H, Li and He in TiO₂, SnO₂ and In₂O₃ by 0.42 eV on average (at worst 1.15 too low); and 10 loosely measured ones, most in nitrides, by 0.43 eV on average (at worst 1.15 too low). HSE06 did about as well. None was of a halogen or in HfO₂, ZrO₂ or Al₂O₃, and a measured barrier can include trapping or be along a harder direction. The search can miss a lower form or path. A second one, with other random starts and twice the effort, moved 3 of 97 barriers by over 0.1 eV. VASP, on the same structures, came within 0.02 eV of 18 r²SCAN barriers of closed-shell defects in hosts with a gap, on average, and 0.11 at worst.", "migration_barrier_eV": {"r2SCAN": 0.58, "HSE06": 0.53}, "r2SCAN_barrier_is_for_travel": "along [0 1 0]", "directions": {"about": "These are r²SCAN's as relaxed, and those by extent count from form A. Directions and planes are in the conventional cell, and stand for their equivalents, which together may span more dimensions than one path does. All but the lowest had a lighter search, and so are upper bounds.", "r2SCAN_barriers_by_extent_of_travel_eV": {"along [0 1 0]": 0.58, "within the (2 0 -1) plane": 1.15, "in all three dimensions": 1.39}}, "path": {"about": "Structures and energies here are r²SCAN's as relaxed, before the final single points, and energies count from form A. A letter stands for all of a form's copies by symmetry, and a hop may be taken either way. Up to five of the lowest forms are listed, with those on the path. Other atoms than those named may lie well off their sites.", "forms": {"A": {"r2SCAN_energy_eV": 0.0, "is": "Ni between the sites, with a displaced Al atom 2.5 Å from it. Nearest to the guest are 4 O at 1.82 to 2.02 Å."}, "B": {"r2SCAN_energy_eV": 0.05, "is": "Ni between the sites. Nearest to the guest are 5 O at 1.90 to 2.22 Å and 1 Al at 2.32 Å."}, "C": {"r2SCAN_energy_eV": 0.13, "is": "Ni between the sites. Nearest to the guest are 6 O at 1.88 to 2.20 Å and 1 Al at 2.29 Å."}, "D": {"r2SCAN_energy_eV": 0.15, "is": "Ni between the sites. Nearest to the guest are 6 O at 2.00 to 2.02 Å."}, "E": {"r2SCAN_energy_eV": 0.18, "is": "Ni 0.5 Å from a site of Al, with a displaced Al atom 2.3 Å from it. Nearest to the guest are 6 O at 1.87 to 2.30 Å and 1 Al at 2.30 Å."}, "F": {"r2SCAN_energy_eV": 0.51, "is": "Ni between the sites. Nearest to the guest are 4 O at 1.93 to 2.02 Å and 2 O at 2.22 Å."}}, "hops": [{"hop": 1, "between": ["A", "B"], "largest_moves": "Ni by 1.1 Å", "r2SCAN_energies_along_it_eV": [0.0, 0.12, 0.51, 0.17, 0.05]}, {"hop": 2, "between": ["B", "F"], "largest_moves": "Al by 1.1 Å and Ni by 0.4 Å", "r2SCAN_energies_along_it_eV": [0.05, 0.28, 0.58, 0.53, 0.51], "is_the_highest": true}], "a_sequence_of_hops_that_repeats": [1, 2, 2, 1], "at_the_highest_saddle": "Nearest to the guest are 5 O at 1.92 to 2.09 Å and 1 O at 2.32 Å."}, "r2SCAN_as_relaxed_by_sites_in_the_supercell_eV": {"100": 0.65, "240": 0.58, "100, for the larger cell's form and saddle": 0.68}, "structures": {"about": "The cells are the host's r²SCAN ones. The atoms are those within 4.5 Å of the guest, in Å from it, as r²SCAN relaxed them. The saddle needn't lie beside the lowest form.", "space_group": "C2/m (12)", "conventional_cell_ang": [[11.807, 0.0, 0.0], [0.0, 2.909, 0.0], [-1.365, 0.0, 5.451]], "supercell_ang": [[2.729, 8.728, -10.903], [2.729, -8.728, -10.903], [-13.171, 0.0, 5.451]], "lowest_form": ["Ni 0.00 0.00 0.00", "O -0.19 0.00 1.81", "O 1.04 0.00 -1.52", "O -1.46 1.38 -0.17", "O -1.46 -1.38 -0.17", "Al -2.03 0.00 1.23", "Al 2.48 0.00 -0.44", "O 2.29 -1.42 0.59", "O 2.29 1.42 0.59", "Al -1.92 -1.45 -1.91", "Al -1.92 1.45 -1.91", "Al 1.31 -2.86 0.35", "Al 1.31 2.86 0.35", "Al 1.24 -1.49 -2.64", "Al 1.24 1.49 -2.64", "O 0.00 -2.87 1.59", "O 0.00 2.87 1.59", "O 0.95 -2.85 -1.38", "O 0.95 2.85 -1.38", "Al -0.16 -1.44 3.01", "Al -0.16 1.44 3.01", "O -2.07 1.51 2.36", "O -2.07 -1.51 2.36", "O -0.60 -1.44 -3.13", "O -0.60 1.44 -3.13", "O -2.86 0.00 -2.17", "Al -1.81 2.93 1.00", "Al -1.81 -2.93 1.00", "O -3.72 0.00 0.64", "O 1.69 -1.46 3.27", "O 1.69 1.46 3.27", "O 3.13 -1.34 -2.07", "O 3.13 1.34 -2.07", "O 1.40 0.00 -3.92", "O -0.50 0.00 4.17", "O 4.31 0.00 -0.19", "Al 2.61 0.00 3.55"], "highest_saddle": ["Ni 0.00 0.00 0.00", "O -1.87 -0.18 -0.39", "O -0.41 1.23 1.47", "O 1.98 -0.07 0.44", "O -0.28 -1.56 1.35", "O 0.66 1.22 -1.56", "O 0.73 -1.58 -1.53", "Al 1.71 -1.72 -0.08", "Al 2.08 1.43 -0.54", "Al -2.19 1.32 0.86", "Al -0.46 -0.18 2.77", "Al -2.13 -1.69 0.82", "Al 0.95 -0.20 -2.81", "Al -2.26 -0.19 -2.13", "O -2.34 -0.23 2.13", "O -1.85 2.71 -0.35", "O 1.40 -0.19 3.08", "O -0.90 -0.20 -3.30", "O 2.04 2.79 0.49", "O -1.81 -3.10 -0.36", "O 2.83 -0.13 -2.33", "O 2.00 -3.27 0.54", "Al -0.45 2.69 2.75", "Al 3.83 -0.19 0.92", "Al 0.87 2.73 -2.76", "Al -2.23 2.71 -2.06", "O 3.77 -1.67 -0.34", "O -3.16 1.27 -2.38", "Al -0.43 -3.09 2.75", "O 3.96 1.27 -0.37", "O -2.32 2.74 2.15", "O -0.78 1.26 3.93", "O -3.98 1.26 0.46", "Al 0.92 -3.14 -2.72", "Al 0.98 4.14 0.18", "O -3.15 -1.66 -2.37", "Al 2.31 1.26 3.37", "O -0.76 -1.65 3.90", "O -3.95 -1.66 0.45", "Al -2.20 -3.10 -2.06", "O 1.39 2.72 3.08", "O -0.93 2.69 -3.31", "O 2.77 2.59 -2.20", "O 1.09 1.26 -4.06", "O -0.31 4.16 1.41", "O -2.27 -3.10 2.14", "Al 2.31 -1.64 3.40", "O 3.66 1.27 2.16", "O 0.62 4.12 -1.55"]}, "warnings_in_any_run_including_those_set_aside": {"cutoff_below_recommended": "The cutoff of 420 eV is below the recommended 500 eV.", "changed_orbitals": "An atom's p, d or f electrons moved to other orbitals or atoms between two SCF runs.", "lost_moment": "An atom or the cell lost its initial magnetic moment.", "changed_spin": "The magnetic moment of an atom or the cell changed by 0.4 Bohr magnetons between two SCF runs.", "neb_electronic_states": "The barrier may be based on energies from two different electronic states.", "band_order_not_read": "Two electronic states cross at the path's highest point.", "neb_end_point": "The first end point is at least 0.052 eV higher than another geometry on the same side of the energy maximum, so the barrier from this end point is underestimated.", "barrier_in_doubt": "Irregular forces or failed SCFs left it unclear whether the highest-energy image is a first-order saddle point."}, "run_times": ["a first look at one charge, with several r²SCAN relaxations side by side, in our DFT code (101 atoms): 245 s on 16 vCPUs (AMD EPYC).", "a stretch of the search, which is many r²SCAN relaxations and elastic bands, in our DFT code, 4 runs (101 to 241 atoms): 6,276 to 7,282 s each on 16 vCPUs (AMD EPYC).", "r²SCAN single point, in our DFT code, 4 runs (101 atoms): 13 to 33 s each on 16 vCPUs (AMD EPYC, Intel Xeon).", "r²SCAN single point, at the higher cutoff and on the finer mesh, in our DFT code, 8 runs (241 atoms): 63 to 103 s each on 16 vCPUs (AMD EPYC).", "relaxations in r²SCAN and then in HSE06, in our DFT code, 3 runs (101 atoms): 134 to 177 s each on 16 vCPUs (AMD EPYC).", "elastic bands in r²SCAN and then in HSE06, with their ends' relaxations, in our DFT code, 5 runs (101 atoms): 581 to 910 s each on 16 vCPUs (AMD EPYC).", "HSE06 single point, in our DFT code (101 atoms): 88 s on 16 vCPUs (AMD EPYC)."]}